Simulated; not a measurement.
{"material": "Pb(001) on MoSi₂(001) (molybdenum disilicide structure)", "family": "metal films on silicides and a germanide", "design": {"metal": "Pb(001)", "substrate": "MoSi2(001)"}, "interface": "Pb(001) on MoSi₂(001) (molybdenum disilicide structure)", "metal_structure": "fcc", "model": "A clean film on a clean face, at 0 K. It is strained to a common cell with at least six of its atoms to a layer, and never to a smaller one or a multiple of that, even where the two lattices match, so it usually meets the face at many different sites. The work of adhesion is the work to part them, or twice the metal's surface energy if that is less. The contact angle follows from it by the Young–Dupré equation.", "method": "r²SCAN+rVV10 with PAW at 450 eV, in the DFT code. The learned potential PET-MAD searched for the face's reconstruction and the film's placing, and DFT relaxed the lowest that it found, with the ceramic's lower half held and the film's outer layers rigid. There is no dipole correction. Each material's crystal and surface energy, and an insulator's band edges, were calculated once beforehand, and aren't among this design's timed runs.", "check_against_measurements": {"summary": "No measurement of wetting was found for these crystals, so the values are unchecked. On insulating oxides and halides, the same method's changes were 0.73 J/m² off, against 0.84 for predicting none.", "properties": {}}, "known_limit": "The work to part is the strained film's, while the metal's surface energy is the unstrained one. The contact angle, the cap on the work of adhesion and any interface energy therefore mix the two, and may be biased where the strain changes the film's area by over 5%, as it does in this cell. The size of that bias wasn't calculated.", "work_of_adhesion_J_per_m2": 0.93, "work_to_part_J_per_m2": 1.4, "work_to_part_before_sides_relax_J_per_m2": 1.62, "work_to_part_by_PET_MAD_J_per_m2": 0.8, "given_back_as_sides_relax_J_per_m2": {"film": 0.19, "ceramic": 0.03}, "contact_angle_degrees": 0, "metal_surface_energy_J_per_m2": 0.47, "ceramic_surface_energy_mean_of_both_faces_J_per_m2": 2.74, "first_layer_above_highest_ceramic_atom_angstrom": 2.44, "first_layer_to_nearest_ceramic_atom": {"Pb–Si": {"least_angstrom": 2.79, "mean_angstrom": 2.85, "film_atoms": 8, "film_atoms_near_the_least": 8, "near_means_within_angstrom": 0.35}, "Pb–Mo": {"least_angstrom": 3.36, "mean_angstrom": 3.93, "film_atoms": 8, "film_atoms_near_the_least": 2, "near_means_within_angstrom": 0.35}}, "in_the_top_angstrom_of_a_cell_of_the_bare_face": "1 Si", "area_angstrom2": 92.0, "film_principal_strains": [-0.0321, -0.0321], "angle_as_laid_between_film_shortest_in_plane_bond_and_face_shortest_repeat_degrees": 45.0, "k_mesh": [3, 3, 1], "crystals": ["MoSi₂ is indexed in I4/mmm, with a = 3.197 Å, c = 7.811 Å, as DFT relaxed it. It started from the Crystallography Open Database's entry 1010282, which PET-MAD relaxed first."], "structure_relaxed_by_PET_MAD": {"cell_angstrom": [[9.59, 0.0, 0.0], [0.0, 9.59, 0.0], [0.0, 0.0, 31.782]], "elements": ["Si", "Si", "Si", "Si", "Si", "Si", "Si", "Si", "Si", "Mo", "Mo", "Mo", "Mo", "Mo", "Mo", "Mo", "Mo", "Mo", "Si", "Si", "Si", "Si", "Si", "Si", "Si", "Si", "Si", "Si", "Si", "Si", "Si", "Si", "Si", "Si", "Si", "Si", "Mo", "Mo", "Mo", "Mo", "Mo", "Mo", "Mo", "Mo", "Mo", "Si", "Si", "Si", "Si", "Si", "Si", "Si", "Si", "Si", "Si", "Si", "Si", "Si", "Si", "Si", "Si", "Si", "Si", "Mo", "Mo", "Mo", "Mo", "Mo", "Mo", "Mo", "Mo", "Mo", "Si", "Si", "Si", "Si", "Si", "Si", "Si", "Si", "Si", "Pb", "Pb", "Pb", "Pb", "Pb", "Pb", "Pb", "Pb", "Pb", "Pb", "Pb", "Pb", "Pb", "Pb", "Pb", "Pb", "Pb", "Pb", "Pb", "Pb", "Pb", "Pb", "Pb", "Pb", "Pb", "Pb", "Pb", "Pb", "Pb", "Pb", "Pb", "Pb"], "positions_angstrom": [[1.598, 1.599, 5.5], [1.598, 4.795, 5.5], [1.598, 7.992, 5.5], [4.795, 1.599, 5.5], [4.795, 4.795, 5.5], [4.795, 7.992, 5.5], [7.992, 1.599, 5.5], [7.992, 4.795, 5.5], [7.992, 7.992, 5.5], [0.0, 0.0, 6.724], [0.0, 3.197, 6.724], [0.0, 6.394, 6.724], [3.197, 0.0, 6.724], [3.197, 3.197, 6.724], [3.197, 6.394, 6.724], [6.394, 0.0, 6.724], [6.394, 3.197, 6.724], [6.394, 6.394, 6.724], [1.599, 1.599, 8.0], [1.599, 4.795, 8.0], [1.599, 7.992, 8.0], [4.795, 1.599, 8.0], [4.795, 4.795, 8.0], [4.795, 7.992, 8.0], [7.992, 1.599, 8.0], [7.992, 4.795, 8.0], [7.992, 7.992, 8.0], [0.0, 0.0, 9.302], [0.0, 3.197, 9.302], [0.0, 6.394, 9.302], [3.197, 0.0, 9.302], [3.197, 3.197, 9.302], [3.197, 6.394, 9.302], [6.394, 0.0, 9.302], [6.394, 3.197, 9.302], [6.394, 6.394, 9.302], [1.598, 1.598, 10.603], [1.598, 4.795, 10.603], [1.598, 7.992, 10.603], [4.795, 1.598, 10.603], [4.795, 4.795, 10.603], [4.795, 7.992, 10.603], [7.992, 1.598, 10.603], [7.992, 4.795, 10.603], [7.992, 7.992, 10.603], [0.001, 0.001, 11.889], [0.002, 3.196, 11.89], [-0.0, 6.396, 11.887], [3.197, 0.001, 11.89], [3.196, 3.196, 11.889], [3.198, 6.395, 11.889], [6.392, -0.0, 11.889], [6.392, 3.197, 11.887], [6.392, 6.396, 11.889], [1.599, 1.598, 13.202], [1.6, 4.795, 13.194], [1.601, 7.994, 13.194], [4.795, 1.596, 13.195], [4.794, 4.798, 13.194], [4.796, 7.991, 13.198], [7.993, 1.597, 13.194], [7.992, 4.796, 13.189], [7.99, 7.994, 13.195], [0.001, 0.001, 14.465], [0.002, 3.194, 14.48], [0.0, 6.395, 14.447], [3.197, -0.0, 14.465], [3.196, 3.195, 14.465], [3.196, 6.395, 14.456], [6.393, 0.0, 14.455], [6.392, 3.196, 14.446], [6.39, 6.398, 14.486], [1.612, 1.586, 15.763], [1.603, 4.769, 15.722], [1.598, 8.013, 15.727], [4.776, 1.599, 15.726], [4.79, 4.798, 15.728], [4.788, 8.001, 15.746], [8.015, 1.594, 15.722], [7.995, 4.796, 15.706], [7.992, 7.998, 15.73], [11.373, 6.316, 18.13], [9.17, 3.591, 18.051], [11.494, 10.831, 18.641], [8.973, 8.622, 18.375], [6.595, 6.162, 17.884], [13.713, 3.768, 18.345], [6.465, 10.986, 18.138], [13.86, 8.498, 18.573], [13.838, 6.082, 20.928], [11.397, 3.746, 21.003], [13.886, 10.954, 21.153], [11.39, 8.455, 21.167], [9.02, 6.094, 20.724], [6.651, 3.739, 20.715], [8.989, 10.947, 21.014], [6.664, 8.487, 20.947], [11.414, 6.138, 23.805], [9.017, 3.74, 23.805], [11.414, 10.933, 23.805], [9.017, 8.536, 23.805], [6.619, 6.138, 23.805], [13.812, 3.74, 23.805], [6.619, 10.933, 23.805], [13.812, 8.536, 23.805], [13.812, 6.138, 26.282], [11.414, 3.74, 26.282], [13.812, 10.933, 26.282], [11.414, 8.536, 26.282], [9.017, 6.138, 26.282], [6.619, 3.74, 26.282], [9.017, 10.933, 26.282], [6.619, 8.536, 26.282]]}, "structure_relaxed_by_DFT": {"cell_angstrom": [[9.59, 0.0, 0.0], [0.0, 9.59, 0.0], [0.0, 0.0, 31.782]], "elements": ["Si", "Si", "Si", "Si", "Si", "Si", "Si", "Si", "Si", "Mo", "Mo", "Mo", "Mo", "Mo", "Mo", "Mo", "Mo", "Mo", "Si", "Si", "Si", "Si", "Si", "Si", "Si", "Si", "Si", "Si", "Si", "Si", "Si", "Si", "Si", "Si", "Si", "Si", "Mo", "Mo", "Mo", "Mo", "Mo", "Mo", "Mo", "Mo", "Mo", "Si", "Si", "Si", "Si", "Si", "Si", "Si", "Si", "Si", "Si", "Si", "Si", "Si", "Si", "Si", "Si", "Si", "Si", "Mo", "Mo", "Mo", "Mo", "Mo", "Mo", "Mo", "Mo", "Mo", "Si", "Si", "Si", "Si", "Si", "Si", "Si", "Si", "Si", "Pb", "Pb", "Pb", "Pb", "Pb", "Pb", "Pb", "Pb", "Pb", "Pb", "Pb", "Pb", "Pb", "Pb", "Pb", "Pb", "Pb", "Pb", "Pb", "Pb", "Pb", "Pb", "Pb", "Pb", "Pb", "Pb", "Pb", "Pb", "Pb", "Pb", "Pb", "Pb"], "positions_angstrom": [[1.598, 1.599, 5.5], [1.598, 4.795, 5.5], [1.598, 7.992, 5.5], [4.795, 1.599, 5.5], [4.795, 4.795, 5.5], [4.795, 7.992, 5.5], [7.992, 1.599, 5.5], [7.992, 4.795, 5.5], [7.992, 7.992, 5.5], [0.0, 0.0, 6.724], [0.0, 3.197, 6.724], [0.0, 6.394, 6.724], [3.197, 0.0, 6.724], [3.197, 3.197, 6.724], [3.197, 6.394, 6.724], [6.394, 0.0, 6.724], [6.394, 3.197, 6.724], [6.394, 6.394, 6.724], [1.599, 1.599, 8.0], [1.599, 4.795, 8.0], [1.599, 7.992, 8.0], [4.795, 1.599, 8.0], [4.795, 4.795, 8.0], [4.795, 7.992, 8.0], [7.992, 1.599, 8.0], [7.992, 4.795, 8.0], [7.992, 7.992, 8.0], [0.0, 0.0, 9.302], [0.0, 3.197, 9.302], [0.0, 6.394, 9.302], [3.197, 0.0, 9.302], [3.197, 3.197, 9.302], [3.197, 6.394, 9.302], [6.394, 0.0, 9.302], [6.394, 3.197, 9.302], [6.394, 6.394, 9.302], [1.598, 1.598, 10.603], [1.598, 4.795, 10.603], [1.598, 7.992, 10.603], [4.795, 1.598, 10.603], [4.795, 4.795, 10.603], [4.795, 7.992, 10.603], [7.992, 1.598, 10.603], [7.992, 4.795, 10.603], [7.992, 7.992, 10.603], [0.001, 0.0, 11.908], [0.003, 3.194, 11.905], [-0.0, 6.396, 11.901], [3.196, 0.001, 11.909], [3.197, 3.195, 11.908], [3.198, 6.394, 11.906], [6.393, -0.002, 11.907], [6.392, 3.197, 11.901], [6.391, 6.397, 11.905], [1.6, 1.597, 13.232], [1.601, 4.792, 13.21], [1.604, 7.997, 13.216], [4.791, 1.592, 13.217], [4.793, 4.8, 13.214], [4.791, 7.996, 13.227], [7.995, 1.596, 13.211], [7.992, 4.796, 13.198], [7.987, 7.995, 13.216], [0.003, -0.003, 14.497], [0.003, 3.195, 14.524], [0.002, 6.397, 14.451], [3.198, -0.001, 14.503], [3.2, 3.194, 14.5], [3.191, 6.394, 14.485], [6.394, 0.006, 14.488], [6.392, 3.196, 14.45], [6.387, 6.402, 14.518], [1.617, 1.575, 15.8], [1.595, 4.806, 15.736], [1.576, 7.972, 15.76], [4.814, 1.623, 15.76], [4.789, 4.782, 15.747], [4.774, 8.01, 15.787], [7.984, 1.602, 15.736], [7.984, 4.806, 15.683], [8.009, 7.999, 15.754], [11.384, 6.327, 18.172], [9.209, 3.561, 17.863], [11.521, 10.793, 18.64], [8.95, 8.604, 18.354], [6.658, 6.08, 17.855], [13.72, 3.774, 18.301], [6.46, 10.967, 18.168], [13.908, 8.455, 18.58], [13.852, 6.032, 20.929], [11.396, 3.767, 21.012], [13.892, 10.936, 21.129], [11.41, 8.449, 21.14], [9.046, 6.098, 20.711], [6.641, 3.709, 20.697], [8.973, 10.952, 21.021], [6.712, 8.479, 20.95], [11.413, 6.135, 23.636], [9.015, 3.737, 23.636], [11.413, 10.93, 23.636], [9.015, 8.532, 23.636], [6.618, 6.135, 23.636], [13.81, 3.737, 23.636], [6.618, 10.93, 23.636], [13.81, 8.532, 23.636], [13.81, 6.135, 26.113], [11.413, 3.737, 26.113], [13.81, 10.93, 26.113], [11.413, 8.532, 26.113], [9.015, 6.135, 26.113], [6.618, 3.737, 26.113], [9.015, 10.93, 26.113], [6.618, 8.532, 26.113]]}, "work_of_adhesion_is_capped": "The calculated work to part is larger than the metal's own work of cohesion, so the work of adhesion is the latter. The work to part is the interface's, and a margin of under about 0.1 J/m² doesn't settle which would break first.", "run_times": ["search of a film's placings with PET-MAD (113 atoms): 96 s on 16 vCPUs (AMD EPYC).", "r²SCAN+rVV10 relaxation of a slab, 5 runs (32 to 113 atoms): 57 to 258 s each on 16 vCPUs (AMD EPYC, Intel Xeon)."]}